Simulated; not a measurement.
{"property": "adsorption energy", "adsorbate": "Sn(NMe2)4", "adsorbate_name": "tetrakis(dimethylamido)tin", "adsorbate_formula": "C8H24N4Sn", "surface": "bare Pt(111)", "series": ["Adsorption of the compounds M(NMe2)4 on bare Pt(111), changing the central atom M", "Adsorption of Sn(NMe2)4 on the close-packed faces of bare metals, changing the metal"], "definition": "The energy of the slab with one adsorbate, less those of the relaxed clean slab and the free adsorbate, so that a negative one means binding. It has no zero-point, thermal or spin–orbit term.", "method": "Plane-wave PAW DFT, with a dipole correction and Gaussian smearing of 0.2 eV, extrapolated to none. r²SCAN+rVV10 relaxed the slabs at a cutoff of 570 eV with a Γ-centred 3×3 mesh. rev-vdW-DF2 and vdW-DF2 each relaxed the lowest structure and its references again, with no search of its own (so a looser form may be lower in it) and with the slab scaled to its own lattice, at 510 eV (570 for vdW-DF2). The free adsorbate is in a box, at Γ with 0.01 eV of smearing, relaxed from a conformer that the learned potential OrbMol chose. The DFT code's cutoffs are the middle of a smooth edge, and its single points have its search for lower electronic states. The slab's runs have no spin.", "slab": "The slab was cut from the bulk crystal, with 4 atomic layers. The lowest 2 are held at the bulk's places. Its cell has 64 Pt, and one adsorbate on one side, which is 0.94 per nm².", "search": "The learned potential PET-MAD with D3 and another learned potential proposed poses from 240 starts and 48 further moves. DFT took a few steps in 9 trials, and went on to relax 1. The search was for the whole molecule, and didn't look for its reactions, whose products may lie much lower. Starts were put in contact, so a barrier may lie between the gas and a structure here.", "known_errors": "Against 16 measured energies of NH₃ and small organic molecules on Cu, Ag, Au and Pt, r²SCAN+rVV10 failed our check. It missed them by 0.22 eV on average (31% of their mean), always binding too strongly, and changes between like cases by 0.22 eV (42%). The other methods' errors in the energies were 11% in rev-vdW-DF2, 34% in vdW-DF2 and 55% in RPBE (4 cases). None of those adsorbates had Sn. Against the RPA on its own structures, on Cu, Ru, Mo and TiN, r²SCAN+rVV10 bound molecules more strongly by 0.42 eV on average (44%, in 38 cases), and atoms and radicals by 0.45 eV (12%, in 17). rev-vdW-DF2 did so by 21% and 13%. In 70 random cases, two searches that were at least as thorough as this one differed by over 0.05 eV in five (by up to 1.2 eV, or about 50%), and in a sixth only one of them found a minimum with the molecule whole. So a lower structure is missed in a few per cent or more. In 25 cases, 1.3 to 2 times the area moved the energy by 0.02 eV on average (1%), and 0.19 at most. On ten metallic faces two more held layers moved CO's and O's energies by 0.06 eV on average (2%), and by 0.13 at most.", "notes": ["The energies here count from the unsheared slab, with the crystal's own stacking."], "doubts": ["Some of these results are doubtful; see the notes after them."], "adsorption_energy_eV": {"r²SCAN+rVV10": -4.56, "rev-vdW-DF2": -3.89, "vdW-DF2": -2.93}, "agreement": "The 3 functionals agree on the sign. They span 1.63 eV, or 36% of r²SCAN+rVV10's value.", "in_r²SCAN+rVV10": {"geometry": {"about": "A bond here is a distance within 0.4 Å of the sum of two covalent radii, or 0.3 Å with H.", "binding": "Its Sn is bonded to 2 Pt of the surface; 2 of its N are each bonded to 1 Pt of the surface.", "bonds_to_the_surface": {"adsorbate Sn (which had bonds to 4 N) to surface Pt": {"ang": [2.71, 2.72], "bond_index_ICOBI": [0.36, 0.36]}, "adsorbate N (which had bonds to 2 C and 1 Sn) to surface Pt": {"ang": [2.08, 2.08], "bond_index_ICOBI": [0.51, 0.51]}}, "height_of_its_lowest_N_over_the_outermost_Pt_ang": 2.22, "its_most_changed_bonds_free_and_adsorbed_ang": {"Sn–N": [[2.033, 2.405], [2.033, 2.404], [2.033, 2.071], [2.033, 2.07]], "C–N": [[1.451, 1.464], [1.451, 1.464], [1.45, 1.462], [1.451, 1.462]]}, "largest_move_in_the_slab_but_for_H_ang": {"Pt": 0.18}, "shortest_distance_to_its_periodic_images_ang": 3.29}, "parts_of_the_energy_eV": {"straining_the_slab": 0.23, "straining_the_adsorbate": 2.8, "between_its_periodic_images_without_the_slab": -0.05, "joining_the_two_in_those_shapes": -7.54}, "rVV10's_term_within_the_whole_eV": -1.44, "bader_charges_e": {"net_on_the_adsorbate's_atoms": 0.38, "at_its_closest_bonds_before_and_after": {"adsorbate Sn (which had bonds to 4 N)": [2.14, 1.88], "adsorbate N (which had bonds to 2 C and 1 Sn)": [-1.24, -1.02], "surface Pt": [-0.05, -0.22]}}, "dipole_of_the_free_adsorbate_debye": 0.0, "work_function_clean_and_covered_eV": [5.82, 4.32], "d_band_centre_of_the_clean_site_from_the_fermi_level_eV": {"Pt": -2.36}, "structure": {"about": "In Å, from the slab's nearest atom, with z along the outward normal.", "cell_ang": [[11.102, 0.0, 0.0], [-5.551, 9.615, 0.0], [0.0, 0.0, 31.0]], "adsorbate": ["Sn -2.12 -1.22 2.25", "C -0.12 1.33 2.63", "N -0.04 -0.02 2.08", "C 1.12 -0.68 2.67", "H 0.72 1.94 2.28", "H -0.08 1.28 3.72", "H -1.05 1.82 2.32", "H 1.25 -1.68 2.26", "H 0.98 -0.75 3.75", "H 2.04 -0.11 2.46", "C -5.37 -1.75 2.67", "N -4.20 -2.42 2.08", "C -4.13 -3.77 2.63", "H -5.49 -0.75 2.27", "H -5.23 -1.68 3.76", "H -6.29 -2.32 2.46", "H -4.98 -4.38 2.27", "H -3.20 -4.26 2.33", "H -4.18 -3.72 3.72", "C -2.22 0.37 4.87", "N -2.92 0.09 3.64", "C -3.81 1.17 3.28", "H -2.90 0.25 5.73", "H -1.38 -0.31 5.02", "H -1.84 1.40 4.91", "H -4.60 1.28 4.04", "H -4.29 1.00 2.32", "H -3.29 2.14 3.21", "C -0.42 -3.62 3.27", "N -1.32 -2.54 3.63", "C -2.01 -2.84 4.86", "H 0.07 -3.43 2.31", "H -0.94 -4.59 3.17", "H 0.36 -3.74 4.03", "H -2.86 -2.17 5.02", "H -1.34 -2.74 5.72", "H -2.39 -3.87 4.88"], "nearest_atoms_of_the_slab": ["Pt 0.00 0.00 0.00", "Pt -4.25 -2.44 0.00", "Pt -5.61 0.01 -0.18", "Pt 1.35 -2.45 -0.19", "Pt -5.61 -4.85 -0.19", "Pt 1.36 2.40 -0.18", "Pt -1.45 2.40 -0.19", "Pt -2.80 -4.85 -0.19", "Pt -1.43 -2.44 -0.08", "Pt -2.84 -0.01 -0.08", "Pt 2.76 -0.01 -0.18", "Pt -7.01 -2.43 -0.18", "Pt -0.04 -4.83 -0.17", "Pt -4.21 2.39 -0.17", "Pt 2.72 -4.83 -0.16"]}}, "as_the_other_functionals_relaxed_it": {"rev-vdW-DF2": {"lattice_longer_by_percent": 0.7, "bond_from_its_Sn_to_Pt_ang": 2.75}, "vdW-DF2": {"lattice_longer_by_percent": 4.9, "binding": "2 of its N are each bonded to 1 Pt of the surface; its Sn is bonded to 2 Pt of the surface.", "bond_from_its_N_to_Pt_ang": 2.16}}, "orbital_levels_from_the_vacuum_eV": {"about": "An empty level within 1.2 eV of the vacuum is left out.", "r²SCAN+rVV10": {"free_adsorbate": {"highest_filled": -4.72}}}, "notes_on_the_results": {"doubts": ["It counts as whole, but has 2 Sn–N bonds stretched by over 18%, and so has gone part of the way to a reaction."]}, "runs_below": "They are those on the slab with its adsorbate, and any that ran out of memory. The references' had like inputs, and are left out with their warnings. The first steps were stopped after six on purpose, which the DFT code can call a failure.", "run_times": ["run in the DFT code that needed more memory: 44 s on 8 vCPUs (AMD EPYC).", "relaxations with a learned potential, and not DFT (101 atoms): 60 s on one shared H100.", "search for poses with the learned potential PET-MAD-S 1.6.0 and D3 (101 atoms): 1,178 s on 16 vCPUs (Intel Xeon).", "r²SCAN+rVV10 first steps from several poses in the DFT code, 3 runs (101 atoms): 496 to 1,746 s each on 8 vCPUs (AMD EPYC).", "r²SCAN+rVV10 relaxation (101 atoms): 901 s on 8 vCPUs (AMD EPYC).", "r²SCAN+rVV10 single point (101 atoms): 885 s on 16 vCPUs (Intel Xeon).", "rev-vdW-DF2 relaxation (101 atoms): 363 s on 8 vCPUs (AMD EPYC).", "rev-vdW-DF2 single point (101 atoms): 65 s on 16 vCPUs (AMD EPYC).", "vdW-DF2 relaxation (101 atoms): 1,626 s on 8 vCPUs (Intel Xeon).", "vdW-DF2 single point (101 atoms): 277 s on 16 vCPUs (Intel Xeon)."]}